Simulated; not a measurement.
{"formula": "Sr5CaS6", "space_group": "C2/m", "property": "spin–orbit splittings at the band edges", "method": {"name": "r²SCAN with spin–orbit coupling", "program": "dft", "known_error": "In our tests on 11 semiconductors with no atom heavier than tellurium, r²SCAN's split-off energies were typically 5% under the measured ones (in Carrier and Wei, arXiv:cond-mat/0403409), while its gaps are usually too narrow, and its spin splittings have had only one test against measurement (Sakano et al., arXiv:1205.3005)."}, "notes": ["The bands, and so the gap, were made self-consistent with spin–orbit coupling, with no atom moved.", "The crystal has an inversion, which with time reversal keeps every level twofold, so no band's spins are split.", "Coordinates of k are in the reciprocal axes of the conventional cell.", "The remaining notes are on the crystal's structure and ground state.", "The gap in r²SCAN+rVV10 is typically 20 to 30% too narrow, by our tests."], "values": {"r²SCAN_gap_without_the_coupling_eV": 2.87, "r²SCAN_gap_with_the_coupling_eV": 2.84, "valence_top_at": "Γ", "conduction_bottom_at": "zone-boundary point k = (0, 1, 0)", "valence_split_off_energy_eV": 0.1, "valence_spin_splitting_meV": 0, "valence_spin_splitting_coefficient_α_eV_Å": 0, "conduction_spin_splitting_meV": 0, "conduction_spin_splitting_coefficient_α_eV_Å": 0}, "structure": {"cell": {"a": 7.303, "b": 12.649, "c": 7.301, "beta": 109.48}, "sites": [["Sr", "2a", 0, 0, 0], ["Sr", "4g", 0, 0.3329, 0], ["Sr", "4h", 0, 0.1665, 0.5], ["Ca", "2d", 0, 0.5, 0.5], ["S", "4i", 0.2562, 0, 0.7451], ["S", "8j", 0.2448, 0.3371, 0.7457]], "relaxed_in": "r²SCAN+rVV10", "starting_structure": "a calculated one from the Alexandria database"}, "ground_state": {"method": "r²SCAN+rVV10", "program": "dft", "energy_above_hull_meV_per_atom": 10, "magnetic_order": "none"}, "notes_on_the_results": {"notes": ["Without the coupling, the valence edge at Γ has three levels within 1.5 meV. With it, the second pair of levels there lies under 1 meV lower than the first, and the third 103 meV lower. That fits one threefold level which the crystal field has split, with a split-off energy of 103 meV, though the levels' orbitals weren't examined.", "Without the coupling, the conduction edge isn't a threefold level that lies clear of the other bands, so it gets no split-off energy."]}, "run_times": {"this_property": ["r²SCAN single point, 2 runs (12 atoms): 13 s (36 k-points) and 26 s (5×5×5 k-mesh) on 4 vCPUs (AMD EPYC).", "r²SCAN single point with band energies (12 atoms, 36 k-points, bands at 84 k-points): 12 s on 16 vCPUs (AMD EPYC).", "r²SCAN single point with band energies, 3 runs (12 atoms, 36 k-points): from 14 s (bands at 8 k-points) to 20 s (bands at 40 k-points) on 4 vCPUs (AMD EPYC), summing to 53 s.", "r²SCAN+SOC single point with band energies (12 atoms, 36 k-points, with a search for the band edges over many further k-points): 18 s on 16 vCPUs (AMD EPYC).", "Together these used 14 vCPU-minutes."]}}